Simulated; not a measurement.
{"formula": "SrCuScSe2S", "space_group": "Cmcm", "property": "electronic permittivity and Born charges", "method": {"name": "HSE06 perturbation theory, with the ions held, on the structure from r²SCAN", "program": "dft", "known_error": "In our tests of HSE06 on 19 crystals without moments, the electronic permittivity was typically 2% from the measured one, and at worst 35% too low."}, "notes": ["The indices and the reflectance, at normal incidence, hold well below the gap and above the vibrations, and the polarisability is by Clausius and Mossotti's relation. A single permittivity is a mean over directions, and the single index and the reflectance follow from the mean electronic permittivity. The principal indices are listed lowest first, and the birefringence is their spread.", "Tensors have x along a and y in the plane of a and b, and a Born tensor is that of the atom at its site's listed position, with a row for each direction of the field.", "The structure's stability wasn't tested in HSE06.", "The remaining notes are on the crystal's structure and ground state.", "r²SCAN puts Cu's and Ag's filled d levels too high, so such a compound's gap is typically 0.6 to 1.1 eV too narrow, and can close."], "caution": "Some of these results are doubtful; see the notes after them.", "values": {"electronic_permittivity": 6.87, "refractive_index": 2.62, "principal_refractive_indices": [2.507, 2.663, 2.687], "birefringence": 0.18, "reflectance_below_the_gap": 0.2, "electronic_polarisability_Å3_per_formula_unit": 20.5, "electronic_permittivity_tensor": [[7.22, 0, 0], [0, 6.28, 0], [0, 0, 7.09]], "born_charges_e": [{"site": "Sr", "mean": 2.84, "tensor": [[2.4, 0, 0], [0, 3.46, 0], [0, 0, 2.66]]}, {"site": "Cu", "mean": 0.42, "tensor": [[0.39, 0, 0], [0, 0.41, 0], [0, 0, 0.45]]}, {"site": "Sc", "mean": 3.81, "tensor": [[4.61, 0, 0], [0, 2.4, 0.29], [0, 0.11, 4.43]]}, {"site": "Se", "mean": -2.36, "tensor": [[-2.76, 0, 0], [0, -2.22, 0.2], [0, 0.35, -2.09]]}, {"site": "S", "mean": -2.36, "tensor": [[-1.88, 0, 0], [0, -1.83, 0], [0, 0, -3.36]]}]}, "structure": {"cell": {"a": 3.935, "b": 13.292, "c": 9.914}, "sites": [["Sr", "4c", 0, 0.2606, 0.25], ["Cu", "4c", 0, 0.5253, 0.25], ["Sc", "4a", 0, 0, 0], ["Se", "8f", 0, 0.3635, 0.5564], ["S", "4c", 0, 0.9319, 0.25]], "relaxed_in": "r²SCAN", "starting_structure": "a calculated one from the Open Quantum Materials Database"}, "ground_state": {"method": "r²SCAN", "program": "dft", "energy_above_hull_meV_per_atom": 0, "magnetic_order": "none"}, "notes_on_the_results": {"notes": ["Where the gap without exact exchange is narrow or closed, as it is here, HSE06's electronic permittivity can be far off."]}, "run_times": {"this_property": ["HSE06 single point (12 atoms, 48 k-points): 46 s on 16 vCPUs (Intel Xeon).", "HSE06 DFPT permittivity and Born charges with their ground state (12 atoms, 48 k-points, further k-points of its own for the field's response): 6.2 min on 32 vCPUs (Intel Xeon).", "Together these used 3.5 vCPU-hours."]}}